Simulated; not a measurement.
{"formula": "Y2RuO6", "space_group": "P2_1/c", "property": "refractive index and optical absorption", "method": {"name": "r²SCAN by independent particles, moved to HSE06's gap, without excitons, local fields, phonons or spin–orbit coupling", "program": "dft", "known_error": "We have no test on magnets, and in our tests on 54 other crystals with direct gaps over 1.2 eV, it missed the refractive index measured below the gap by 3% on average."}, "notes": ["The onsets share the error of HSE06's gap. In our one test on a magnet of a 4d or 5d metal HSE06's gap was about 2 eV wider than the measured one, and in 44 magnetic insulators of 3d metals it missed by 0.7 eV on average.", "The remaining notes are on the crystal's structure and ground state.", "r²SCAN can choose the wrong magnetic order, or give one to a crystal that really has none."], "caution": "Some of these results are doubtful; see the notes after them.", "structure": {"cell": {"a": 5.336, "b": 5.832, "c": 8.641, "beta": 121.14}, "sites": [["Y", "4e", 0.3015, 0.0948, 0.7595], ["Ru", "2a", 0, 0, 0], ["O", "4e", 0.083, 0.0592, 0.2358], ["O", "4e", 0.2207, 0.7245, 0.0792], ["O", "4e", 0.3561, 0.1647, 0.056]], "relaxed_in": "r²SCAN", "starting_structure": "a calculated one from the Alexandria database"}, "values": {"refractive_index_at_long_wavelengths": 2.63, "electronic_permittivity": 6.9, "refractive_index_at_589_nm": 2.97, "refractive_index_at_589_nm_by_polarisation": {"at 20° from a": 2.74, "along b": 3.07, "at 52° from c": 3.08}, "birefringence_at_long_wavelengths": 0.309, "birefringence_at_589_nm": 0.335, "abbe_number": null, "onset_of_direct_absorption_at_1_per_μm_eV": 1.41, "onset_above_band_gap_eV": 0.16, "onset_of_direct_absorption_at_10_per_μm_eV": 1.51, "direct_absorption_at_589_nm_per_μm": 3.9, "efficiency_of_an_ideal_solar_cell_0.5_μm_thick_by_direct_absorption_percent": 28.6}, "ground_state": {"method": "r²SCAN", "program": "dft", "energy_above_hull_meV_per_atom": 85, "magnetic_order": "antiferromagnetic"}, "notes_on_the_results": {"notes": ["Every transition is moved up by 1.14 eV, which makes the least direct gap 1.34 eV, as in HSE06. The band gap in HSE06 is 1.25 eV, and without phonons nothing is absorbed between the two.", "The transition across r²SCAN's least direct gap is forbidden or nearly so: its Kane energy 2|p|²/m is under 0.01 eV. No transition at that point up to 3.0 eV higher has a mean Kane energy of 1 eV.", "Some polarisation reaches 1 per μm at 1.39 eV, and at 1.51 eV all of them do, a spread of 0.13 eV. The first polarisation lies at 4° from c and the last nearly perpendicular to the bc plane, 90° apart.", "Up to 8 eV, the mean ε₂, smoothed, has 5 peaks, of which the lowest in energy and the most prominent are 3.4 at 1.6 eV, 6.8 at 2.7 eV, 6.6 at 3.5 eV and 5.4 at 7.5 eV.", "Light of 589 nm lies above the direct gap, so the index there is the real part of a complex one, which we haven't tested and which can change fast with the wavelength. The mean index rises by 0.6116 from 656 to 486 nm, for an Abbe number of 3.2, which doesn't count, since the crystal absorbs at or near those wavelengths.", "Sunlight (AM1.5G) offers 37.7 mA/cm² above the band gap of 1.25 eV, of which a film 500 nm thick on a mirror, with no reflection at its front, absorbs 32.8 by direct transitions. With only the radiative loss of a perfect absorber with that gap, a film's efficiency would be 28.6%. That is as uncertain as the absorption near the edge.", "The shift exceeds the gap that it corrects, so the strength of the absorption near the edge is uncertain. Where that absorption is strong, the index is uncertain too, even at long wavelengths. In a magnet one shift for all transitions is crude, and those within an ion's own shell, which colour many such crystals, are missing.", "HSE06 can hold up moments and open a false gap in a compound of a 4d or 5d metal that is really a metal, as many ruthenates and molybdates are.", "The remaining notes are on the crystal's structure and ground state.", "Without a U, the gap in r²SCAN of a compound with moments on an open d shell can be several times too narrow.", "The ground state leaves out spin–orbit coupling, which is strong on Ru, and can change or remove the moments, and with them the order and any gap."]}, "run_times": {"this_property": ["HSE06 single point with band energies (36 atoms, 18 k-points, bands at 3 k-points, spin-polarised): 81 s on 16 vCPUs (AMD EPYC).", "r²SCAN single point with independent-particle optics, 2 runs (36 atoms, 200 k-points, spin-polarised): 97 s (1 k-point for the optics, 101 empty bands) and 69 min (162 empty bands) on 16 vCPUs (AMD EPYC).", "Together these used 19 vCPU-hours."]}}